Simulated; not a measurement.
{"formula": "NiTiO3", "space_group": "R-3", "property": "the optical frequencies, with the atoms that move in each", "method": {"name": "lattice dynamics at Γ, starting from the crystal as relaxed in PBEsol", "program": "our DFT code", "run_in": "PBEsol", "as_run": ["Our DFT code calculated the vibrations at Γ by perturbation theory in PBEsol, for the relaxed crystal, in its magnetic order."], "in_general": "The harmonic frequencies at the zone centre of the primitive cell are calculated in the ground state's own method and magnetic order, for a metal or an insulator. They leave out the longitudinal shift, anharmonicity and the rest of the zone, so they can't show that a crystal is stable. Against 15 or more crystals' measurements, r²SCAN's and HSE06's highest frequency was typically 2 or 3% off, more if soft. Our DFT code gives the force constants, or VASP the forces on displaced atoms, from which our own scripts take them. The scripts impose the crystal's symmetry and the acoustic sum rule, and find the modes."}, "notes": ["Our DFT code calculated the vibrations at Γ by perturbation theory in PBEsol, for the relaxed crystal, in its magnetic order."], "values": {"lowest_optical_vibration_at_Γ_in_cm⁻¹": 197, "highest_vibration_at_Γ_without_the_longitudinal_shift_in_cm⁻¹": 655}, "structure": {"cell": {"a": 5.002, "c": 13.552}, "sites": [["Ni", "6c", 0, 0, 0.1518], ["Ti", "6c", 0, 0, 0.356], ["O", "18f", 0.0107, 0.6973, 0.252]], "relaxed_in": "PBEsol", "starting_structure": "a measured one from the Crystallography Open Database"}, "notes_on_the_results": {"notes": ["Optical vibrations at Γ in cm⁻¹, each with the element that has the largest share of its kinetic energy: 197 (78% Ni), 222 (76% Ti), 229 (×2, 50% Ti), 231 (×2, 84% Ni), 272 (52% Ni), 282 (×2, 93% O), 306 (×2, 78% O), 334 (×2, 54% Ti), 342 (52% O), 381 (99% O), 410 (×2, 94% O), 437 (×2, 77% O), 459 (96% O), 466 (75% O), 528 (×2, 87% O), 588 (×2, 87% O), 634 (97% O), 655 (99% O). In a polar crystal these are the transverse frequencies.", "Each element's frequency in cm⁻¹, if one of its atoms moved in every primitive cell, all in step, with the other atoms held, as a root mean square over sites and directions: Ni 229, Ti 319 and O 442. The root mean square of all the frequencies at Γ, with the three acoustic ones as zero, is 384 cm⁻¹."]}, "run_times": {"this_calculation": ["Our DFT code, PBEsol DFPT Γ-point phonons with their ground state (20 atoms, 108 k-points, spin-polarised): 15 min on 16 vCPUs (Intel Xeon)."]}}